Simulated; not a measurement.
{"formula": "Mg4FeO5", "space_group": "P-1", "property": "relaxed structure and formation energy", "method": {"name": "r²SCAN+U (U = 2.5 eV on Fe)", "program": "dft", "known_error": "On oxides and halides with a U in our tests, it missed measured formation enthalpies by 0.03 eV per atom and volumes by 1% on average. Its competing phases and elements may have used one too. Put on one zero, their energies agreed within 0.13 meV per atom in nine of ten, but about one magnetic run in fifty ended in another state."}, "notes": ["A learned potential took the relaxation's first steps, and DFT finished it. No distortion of lower symmetry was looked for, except any that an order of spins or orbitals brings, so the crystal may be unstable against one.", "The hull is built from a list of measured and predicted phases of these elements, in the same method. Most of those were relaxed by a learned potential and then loosely by DFT, which in a few left the potential's cell as it was.", "The energies of the metals with a U, and of O₂, F₂ and Cl₂, each have a shift that is fitted to measured formation enthalpies.", "A label such as Mg1 counts that element's sites, in the structure's order.", "The formation energy is relative to hcp Mg, Fe's fitted energy and O₂'s fitted energy.", "Its gap is called direct or indirect in the zone of the magnetic cell, which is twice as large as the crystal's primitive cell and folds its bands.", "In our tests on oxides, the gap in r²SCAN with a U missed measured ones by 0.5 eV on average, and was about as often too wide as too narrow.", "r²SCAN+U can choose the wrong magnetic order, or give one to a crystal that really has none.", "With a U, an order of the d orbitals can distort a crystal far more than it really does."], "caution": "Some of these results are doubtful; see the notes after them.", "structure": {"cell": {"a": 2.98, "b": 5.162, "c": 6.727, "alpha": 98, "beta": 102.54, "gamma": 105.88}, "sites": [["Mg", "2i", 0.2003, 0.799, 0.6006], ["Mg", "2i", 0.41, 0.6056, 0.2027], ["Fe", "1a", 0, 0, 0], ["O", "1h", 0.5, 0.5, 0.5], ["O", "2i", 0.1038, 0.8991, 0.3065], ["O", "2i", 0.2764, 0.6898, 0.8965]], "relaxed_in": "r²SCAN+U (U = 2.5 eV on Fe)", "before_relaxation": {"source": "a calculated one from the Materials Project", "space_group": "C2/m", "cell": {"a": 9.923, "b": 2.978, "c": 7.333, "beta": 119.48}, "sites": [["Mg", "4i", 0.2016, 0, 0.7983], ["Mg", "4i", 0.4014, 0, 0.6013], ["Fe", "2a", 0, 0, 0], ["O", "2c", 0, 0, 0.5], ["O", "4i", 0.2023, 0, 0.3049], ["O", "4i", 0.3963, 0, 0.1039]]}}, "values": {"formation_energy_eV_per_atom": -2.716, "energy_above_hull_meV_per_atom": 10, "band_gap_eV": 3.28, "gap_is_direct": false, "least_direct_gap_eV": 3.35, "density_g_per_cm3": 4.08, "volume_Å3_per_atom": 9.49, "magnetic_order": "antiferromagnetic", "kind_of_order_is_decided_in_this_method": true, "net_moment_μB_per_formula_unit": 0.0, "dimensions_of_bonding": 3, "is_polar": false, "nearest_neighbours_Å": {"Fe–O": 2.09, "Mg–O": 2.09}, "neighbours": {"Mg1": "6 O (3 at 2.09 and 3 at 2.13 Å) [MgO₆ octahedron]", "Mg2": "6 O at 2.09 to 2.14 Å [MgO₆ octahedron, angles 87 to 94°]", "Fe": "6 O (2 at 2.09, 2 at 2.17 and 2 at 2.20 Å) [FeO₆ octahedron]", "O1": "6 Mg (2 at 2.09 and 4 at 2.13 Å)", "O2": "5 Mg (3 at 2.09, 1 at 2.10 and 1 at 2.13 Å) and 1 Fe at 2.17 Å", "O3": "4 Mg at 2.09 to 2.14 Å and 2 Fe at 2.09 and 2.20 Å"}, "shortest_distances_of_other_pairs_Å": {"Mg–Mg": 2.97, "Fe–Fe": 2.98, "Mg–Fe": 2.98}, "lowest_mixture_of_other_formulas": [{"formula": "MgO", "space_group": "Fm-3m", "share_of_atoms": 0.733, "formation_energy_eV_per_atom": -3.047, "structure_is_from": "the Materials Project"}, {"formula": "MgFe2O4", "space_group": "P4_122", "share_of_atoms": 0.233, "formation_energy_eV_per_atom": -2.111, "structure_is_from": "the Materials Project"}, {"formula": "Fe", "share_of_atoms": 0.033}], "energy_above_that_mixture_meV_per_atom": 10}, "notes_on_the_results": {"notes": ["The crystal's relaxation began in space group C2/m with 10 atoms in the primitive cell, and didn't keep that symmetry.", "Through its 6 O, Mg1 shares edges with 10 Mg and 2 Fe, and corners with 5 Mg (Mg–O–Mg 175 to 180°) and 1 Fe. Through its 6 O, Mg2 shares edges with 9 Mg and 3 Fe, and corners with 4 Mg (Mg–O–Mg 175 to 180°) and 2 Fe. Through its 6 O, Fe shares edges with 10 Mg and 2 Fe, and corners with 6 Mg.", "Another structure of this formula, one from the Materials Project in space group Fddd, lies 3 meV per atom below the crystal, which counts as a tie, and has nearly the same volume.", "The lowest calculated mixture of competing phases rests on the fitted energy of Fe, with which that metal's compounds are usually off by 0.1 eV for each of its atoms, and seldom by over 0.3. Alloys and other metal-rich compounds of Fe are left out in r²SCAN+U, and one of them might lower the mixture.", "Occupations of the d shells' natural orbitals, out of 1 for each spin, with U = 2.5 eV on Fe: Fe, majority 1.00 × 5 and minority 0.99, 0.14, 0.09, 0.04 × 2.", "The electrons with a U may settle in several states, and this is the lowest that a search found in this cell. The orbitals with a U have less symmetry than the starting structure, and the atoms were free to follow."]}, "run_times": {"relaxation_and_ground_state": ["The learned potential PET-OMat, first guess at the structure, which DFT may not use (10 atoms): 9 s on 4 vCPUs (AMD EPYC).", "r²SCAN+U single point (10 atoms, 108 k-points, spin-polarised): 25 s on 4 vCPUs (AMD EPYC).", "r²SCAN+U search for the lowest filling of the orbitals, 3 runs (spin-polarised, light settings): from 13 s (10 atoms, 30 k-points) to 80 s (20 atoms, 18 k-points) on 4 vCPUs (AMD EPYC), summing to 2.2 min.", "r²SCAN+U single point, 19 runs: from 8 s (10 atoms, 72 k-points, light settings) to 29 s (20 atoms, 36 k-points, spin-polarised, light settings) on 4 vCPUs (AMD EPYC), summing to 5.8 min.", "r²SCAN+U single point, 7 runs (spin-polarised): from 7 s (20 atoms, 40 k-points, light settings) to 32 s (20 atoms, 240 k-points) on 16 vCPUs (AMD EPYC), summing to 98 s.", "r²SCAN+U relaxation, 7 runs (spin-polarised): from 11 s (10 atoms, 112 k-points, 4 steps) to 35 s (20 atoms, 240 k-points, 2 steps) on 16 vCPUs (AMD EPYC), summing to 2.8 min.", "r²SCAN+U single point with band energies, 3 runs (20 atoms, 240 k-points, spin-polarised): from 21 s (bands at 15 k-points) to 40 s (bands at 178 k-points) on 16 vCPUs (AMD EPYC), summing to 83 s.", "Together these used 2.1 vCPU-hours."]}}